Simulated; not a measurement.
{"formula": "Cd5SeS4", "space_group": "R3m", "property": "Pockels effect", "method": {"name": "r²SCAN perturbation theory for χ⁽²⁾, the Raman tensors and the Born charges, and r²SCAN+rVV10 finite displacements for the vibrations at Γ, in a clamped cell at 0 K and at low optical frequency", "program": "The DFT code, with our own scripts for combining those by Veithen, Gonze and Ghosez's formula", "known_error": "In our tests on three crystals whose gaps in r²SCAN are under 1.5 eV, CdSe's r was 0.9 times the measured one, GaAs's 1.4 times, and CuCl's had the wrong sign."}, "notes": ["r is in Voigt's notation, with x along a and z along c. Symmetry gives the entries that aren't listed, and all change sign in the inverted crystal.", "Each largest value is over all polarisations of the light and directions of the field. The field's sense, which isn't given, is the one that makes r positive, and its parts' signs follow that.", "A field E changes the refractive index n by −n³rE/2.", "The remaining notes are on the crystal's structure and ground state.", "The gap in r²SCAN+rVV10 is typically 20 to 30% too narrow, by our tests."], "structure": {"cell": {"a": 4.171, "c": 51.13}, "sites": [["Cd", "3a", 0, 0, 0], ["Cd", "3a", 0, 0, 0.1965], ["Cd", "3a", 0, 0, 0.3987], ["Cd", "3a", 0, 0, 0.5955], ["Cd", "3a", 0, 0, 0.7976], ["Se", "3a", 0, 0, 0.6471], ["S", "3a", 0, 0, 0.0494], ["S", "3a", 0, 0, 0.2461], ["S", "3a", 0, 0, 0.4483], ["S", "3a", 0, 0, 0.8472]], "relaxed_in": "r²SCAN+rVV10", "starting_structure": "a calculated one from the Alexandria database"}, "values": {"largest_r_pm_per_V": 3.84, "largest_n3r_pm_per_V": 52.1, "largest_n3r_over_the_permittivity_along_the_field_pm_per_V": 5.72, "of_the_largest_r": {"light_polarised": "along c", "field": "along c", "electrons_part_pm_per_V": 2.65, "ions_part_pm_per_V": 1.19, "clamped_permittivity_along_the_field": 9.11, "vibrations_that_give_most": [{"frequency_cm-1": 250, "part_pm_per_V": 0.62, "kinetic_energy": "74% on S and 17% on Cd"}, {"frequency_cm-1": 193, "part_pm_per_V": 0.6, "kinetic_energy": "62% on Se and 32% on Cd"}]}, "r_pm_per_V": {"r33": -3.84, "r22": 2.66, "r13": 1.72, "r51": 1.71}, "electrons_parts_pm_per_V": {"r33": -2.65, "r22": 1.77, "r13": 1.1, "r51": 1.1}, "ions_parts_pm_per_V": {"r33": -1.19, "r22": 0.89, "r13": 0.63, "r51": 0.61}, "refractive_indices_for_light_polarised": {"across c": 2.391, "along c": 2.384}}, "ground_state": {"method": "r²SCAN+rVV10", "program": "dft", "energy_above_hull_meV_per_atom": 7, "magnetic_order": "none"}, "notes_on_the_results": {"notes": ["The electrons' response keeps r²SCAN's own gap, which is about 1.2 eV on its k-mesh, though a mesh can miss the band edges. The cell is clamped, as above its acoustic resonances, so the part that a piezoelectric strain adds is left out.", "The product n³r is largest for about the same light and field as r.", "The ratio of n³r to the clamped permittivity along the field is largest for about the same light and field as r."]}, "run_times": {"this_property": ["r²SCAN DFPT Raman tensors and χ⁽²⁾ with their ground state (10 atoms, 49 k-points, 392-point k-mesh for the density and further k-points of its own for the field's response): 20 min on 16 vCPUs (AMD EPYC).", "r²SCAN+rVV10 finite-difference Γ-point phonons with their ground state (10 atoms, 121 k-points): 5.7 min on 4 vCPUs (Intel Xeon 6975P-C).", "r²SCAN DFPT permittivity and Born charges with their ground state (10 atoms, 121 k-points, further k-points of its own for the field's response): 65 s on 16 vCPUs (AMD EPYC).", "Together these used 5.9 vCPU-hours."]}}